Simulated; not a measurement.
{"formula": "CuAt", "space_group": "I4/m", "property": "effective masses", "method": {"name": "r²SCAN+rVV10 without spin–orbit coupling or phonons, as the bare bands' conductivity masses, averaged over each edge's carriers at 300 K", "program": "The DFT code and BoltzTraP2 26.3.1", "known_error": "Without spin–orbit coupling, masses in compounds of Tl, Pb, Bi, Po or At can be far off, and in our tests on two lead chalcogenides were about four times the measured ones or more."}, "notes": ["A carrier's mass is the harmonic mean over directions.", "The distance to the next band is the least at one k-point, among the states within 0.1 eV of the edge.", "Spin–orbit coupling on its heavy atoms can change the masses markedly.", "Coordinates of k are in the reciprocal axes of the conventional cell.", "The remaining notes are on the crystal's structure and ground state.", "Nearly all the compounds of At from which the hull is built are copies of like elements' compounds, so a missing competing phase is likelier than usual.", "Spin–orbit coupling, left out unless a result names it, is strong in At. In our r²SCAN tests it raised four astatides' formation energies by 0.2 eV per At atom, lowered KAtF₄'s by as much, and narrowed the astatides' gaps by up to 0.9 eV.", "The ground state's two gaps alone don't show whether spin–orbit coupling has inverted the bands.", "With spin–orbit coupling a gap in r²SCAN+rVV10 is usually too narrow, unless the bands are inverted, so it needn't be nearer the real one than the gap without."], "caution": "Some of these results are doubtful; see the notes after them.", "values": {"electron_mass_mₑ": 0.66, "electron_density_of_states_mass_mₑ": 0.71, "effective_density_of_conduction_states_at_300_K_per_cm3": 1.5e+19, "conduction_bottom_at": "Γ", "distance_to_the_next_conduction_band_eV": 2.3, "hole_mass_mₑ": 0.63, "hole_masses_by_direction_mₑ": {"in the ab plane": 15, "along c": 0.21}, "hole_density_of_states_mass_mₑ": 3.2, "effective_density_of_valence_states_at_300_K_per_cm3": 1.4e+20, "valence_top_at": "zone-boundary point k = (1, 0, 0)", "distance_to_the_next_valence_band_eV": 0.06}, "structure": {"cell": {"a": 10.978, "c": 4.129}, "sites": [["Cu", "8h", 0.0651, 0.4096, 0], ["At", "8h", 0.249, 0.5736, 0]], "relaxed_in": "r²SCAN+rVV10", "starting_structure": "a guess, made by putting other elements into another crystal's structure, with its cell estimated from like compounds, by learned potentials and a fit to DFT's volumes"}, "ground_state": {"method": "r²SCAN+rVV10", "program": "dft", "energy_above_hull_meV_per_atom": 4, "magnetic_order": "none"}, "notes_on_the_results": {"notes": ["Spin–orbit coupling may invert these bands, which would make these masses false.", "With spin–orbit coupling the valence top is at Γ, so the holes' masses may differ from these.", "The remaining notes are on the crystal's structure and ground state.", "At its size, the gap in r²SCAN+rVV10 is typically 20 to 40% too narrow, by our tests, and can be under half the real one."]}, "run_times": {"this_property": ["r²SCAN+rVV10 single point with band energies, 2 runs (8 atoms, 80 k-points): 33 s (bands at 1 k-point) and 56 s (bands at 50 k-points) on 4 vCPUs (Intel Xeon).", "r²SCAN+rVV10 single point with band energies, 5 runs (8 atoms, 80 k-points): from 21 s (bands at 134 k-points) to 48 s (bands at 320 k-points) on 16 vCPUs (Intel Xeon), summing to 3.0 min.", "BoltzTraP2, band interpolation and Boltzmann transport (8 atoms, 6 bands, 610 irreducible k-points): 42 s on 4 vCPUs (AMD EPYC).", "Together these used 56 vCPU-minutes."]}}